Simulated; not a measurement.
{"formula": "Ta3B4", "space_group": "Immm", "property": "core-level shift in X-ray photoemission", "of": {"line": "B 1s", "reference": "ZrB₂, in space group 191"}, "method": {"name": "r²SCAN without spin–orbit coupling, with a core electron lifted to the Fermi level on one atom in a supercell of 63 atoms, and the valence electrons relaxed (ΔSCF). Our own script subtracts the reference crystal's result", "program": "VASP 6.6.1", "known_error": "In our tests on 43 lines of metals it missed the measured shifts by 0.3 eV on average, and Pd's and Pt's in intermetallics were about 0.6 too high."}, "notes": ["The sites of B are numbered as the structure lists them, and a value without a site is the mean over its atoms.", "A positive shift is a higher binding energy than the reference's. The initial-state part is from the level's depth in the ground state, and the screening part is positive where the hole is screened less well than in the reference. Satellites, vibrations and surfaces are left out.", "The level's depth is from the crystal's own cell, and the screening part from two runs of the supercell with the same settings, with the hole and without. There the hole's atom is a species of its own, and the others may have softer PAW files.", "The reference was calculated at its measured structure."], "values": {"binding_energy_from_the_fermi_level_eV": 188.59, "binding_energy_shift_eV": 0.69, "initial_state_part_eV": 0.79, "screening_part_eV": -0.09, "binding_energy_from_the_fermi_level_by_site_eV": {"B1": 188.71, "B2": 188.48}, "binding_energy_shift_by_site_eV": {"B1": 0.81, "B2": 0.58}, "initial_state_part_by_site_eV": {"B1": 0.87, "B2": 0.7}, "screening_part_by_site_eV": {"B1": -0.07, "B2": -0.12}, "counted_from": "the Fermi level", "reference_counted_from": "the Fermi level"}, "structure": {"cell": {"a": 3.134, "b": 3.288, "c": 13.997}, "sites": [["Ta", "2a", 0, 0, 0], ["Ta", "4j", 0.5, 0, 0.1851], ["B", "4i", 0, 0, 0.4359], ["B", "4j", 0.5, 0, 0.3663]], "relaxed_in": "r²SCAN", "starting_structure": "a measured one from the Crystallography Open Database"}, "ground_state": {"method": "r²SCAN", "program": "our DFT code", "energy_above_hull_meV_per_atom": 0, "magnetic_order": "none"}, "run_times": {"this_property": ["VASP, r²SCAN ground state with its core levels, 2 runs: 29 s (3 atoms, 8,379 k-points) and 45 s (7 atoms, 1,296 k-points) on 16 vCPUs (AMD EPYC).", "VASP, r²SCAN ΔSCF core-level binding energy from a ground state and a core-hole run, 3 runs (48 k-points): from 6.7 min (63 atoms) to 12 min (81 atoms) on 16 vCPUs (AMD EPYC), summing to 31 min.", "Together these used 8.7 vCPU-hours.", "Its runs, timed or not, include those on its reference."]}}